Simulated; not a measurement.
{"series": "on hydroxylated α-Al₂O₃(0001), with 15.3 bridging OH per nm²: a precursor of Si binds at O–H and loses NEt₂ as HNEt₂", "what_changes": "the rest of the precursor", "about": "These values are gathered from the members' own records, and the series may have further members that aren't given here. A pair of members is compared in the methods that have both. The methods disagree on it if two put it in opposite orders, each by more than any stated margin, and it's otherwise too close to tell if one is within that margin. Signs are counted likewise. A percentage is null where the mean size is within the margin. Agreement between methods doesn't show that they're right.", "quantities": [{"quantity": "the barrier from the lowest earlier minimum on the surface to the saddle, in eV", "methods_and_checks": ["Plane-wave PAW DFT on slabs in the DFT code, with no zero-point terms. A learned potential proposed the structures, r²SCAN+rVV10 converged them, and any other method is a single point on those. This sort of step missed our check against measurements. Against 4 measured apparent activation energies, of silanes with silica's OH and of water with Al–CH₃, with zero-point terms added, r²SCAN+rVV10 was off by 0.27 eV on average (31% of their mean size), and too low in 2. On the same structures the error was 0.26 eV (30%) in HSE06-D3(BJ), 0.28 eV (33%) in rev-vdW-DF2, 0.48 eV (56%) in RPBE. Of 5 differences over 0.3 eV between those cases, r²SCAN+rVV10 had the right sign in 3, and was off by 0.45 eV (55%) on average. One reference was measured in supercritical CO₂, and one is our slope through two measured rates. No barrier of a metal precursor, or on a nitride, was checked. As a rough test of energies, one molecule's ligand exchanges in r²SCAN+rVV10 released this share of a whole cycle's measured heat, which includes the film's condensation: 72% for Al₂O₃. RPBE has no dispersion term, so can put a state that dispersion binds, as it does a large adsorbed molecule, far too high. The methods' agreement is therefore also counted without it."], "members": [{"member": "SiH₂(NEt₂)₂", "r²SCAN+rVV10": 0.62, "HSE06-D3(BJ)": 0.59, "rev-vdW-DF2": 0.55, "RPBE": 1.3, "ωB97M-V": 0.77}, {"member": "SiMe₃(NEt₂)", "r²SCAN+rVV10": 2.14, "HSE06-D3(BJ)": 2.16, "rev-vdW-DF2": 2.08, "RPBE": 2.54, "ωB97M-V": 2.19}], "agreement": {"margin": 0.03, "all methods but RPBE": {"on_each_member's_sign": {"agree": 2, "disagree": 0}, "on_each_pair's_order": {"agree": 1, "disagree": 0}}, "all methods": {"on_each_member's_sign": {"agree": 2, "disagree": 0}, "on_each_pair's_order": {"agree": 1, "disagree": 0}}, "HSE06-D3(BJ) against r²SCAN+rVV10": {"on_each_member's_sign": {"agree": 2, "disagree": 0}, "on_each_pair's_order": {"agree": 1, "disagree": 0}, "mean_difference": -0.005, "mean_absolute_difference_as_percent_of_the_mean_size": 1.8, "mean_absolute_difference_in_changes_between_members_as_percent_of_their_mean_size": 3.3}, "rev-vdW-DF2 against r²SCAN+rVV10": {"on_each_member's_sign": {"agree": 2, "disagree": 0}, "on_each_pair's_order": {"agree": 1, "disagree": 0}, "mean_difference": -0.065, "mean_absolute_difference_as_percent_of_the_mean_size": 4.7, "mean_absolute_difference_in_changes_between_members_as_percent_of_their_mean_size": 0.7}, "ωB97M-V against r²SCAN+rVV10": {"on_each_member's_sign": {"agree": 2, "disagree": 0}, "on_each_pair's_order": {"agree": 1, "disagree": 0}, "mean_difference": 0.1, "mean_absolute_difference_as_percent_of_the_mean_size": 7.2, "mean_absolute_difference_in_changes_between_members_as_percent_of_their_mean_size": 6.6}, "RPBE against r²SCAN+rVV10": {"on_each_member's_sign": {"agree": 2, "disagree": 0}, "on_each_pair's_order": {"agree": 1, "disagree": 0}, "mean_difference": 0.54, "mean_absolute_difference_as_percent_of_the_mean_size": 39.1, "mean_absolute_difference_in_changes_between_members_as_percent_of_their_mean_size": 18.4}}}, {"quantity": "the largest rise on the whole way from the reactants to the products, any desorption included, in eV", "methods_and_checks": ["Plane-wave PAW DFT on slabs in the DFT code, with no zero-point terms. A learned potential proposed the structures, r²SCAN+rVV10 converged them, and any other method is a single point on those. This sort of step missed our check against measurements. Against 4 measured apparent activation energies, of silanes with silica's OH and of water with Al–CH₃, with zero-point terms added, r²SCAN+rVV10 was off by 0.27 eV on average (31% of their mean size), and too low in 2. On the same structures the error was 0.26 eV (30%) in HSE06-D3(BJ), 0.28 eV (33%) in rev-vdW-DF2, 0.48 eV (56%) in RPBE. Of 5 differences over 0.3 eV between those cases, r²SCAN+rVV10 had the right sign in 3, and was off by 0.45 eV (55%) on average. One reference was measured in supercritical CO₂, and one is our slope through two measured rates. No barrier of a metal precursor, or on a nitride, was checked. As a rough test of energies, one molecule's ligand exchanges in r²SCAN+rVV10 released this share of a whole cycle's measured heat, which includes the film's condensation: 72% for Al₂O₃. RPBE has no dispersion term, so can put a state that dispersion binds, as it does a large adsorbed molecule, far too high. The methods' agreement is therefore also counted without it."], "members": [{"member": "SiH₂(NEt₂)₂", "r²SCAN+rVV10": 0.62, "HSE06-D3(BJ)": 0.63, "rev-vdW-DF2": 0.55, "RPBE": 1.69, "ωB97M-V": 0.77}, {"member": "SiMe₃(NEt₂)", "r²SCAN+rVV10": 2.14, "HSE06-D3(BJ)": 2.16, "rev-vdW-DF2": 2.08, "RPBE": 3.08, "ωB97M-V": 2.19}], "agreement": {"margin": 0.03, "all methods but RPBE": {"on_each_member's_sign": {"agree": 2, "disagree": 0}, "on_each_pair's_order": {"agree": 1, "disagree": 0}}, "all methods": {"on_each_member's_sign": {"agree": 2, "disagree": 0}, "on_each_pair's_order": {"agree": 1, "disagree": 0}}, "HSE06-D3(BJ) against r²SCAN+rVV10": {"on_each_member's_sign": {"agree": 2, "disagree": 0}, "on_each_pair's_order": {"agree": 1, "disagree": 0}, "mean_difference": 0.015, "mean_absolute_difference_as_percent_of_the_mean_size": 1.1, "mean_absolute_difference_in_changes_between_members_as_percent_of_their_mean_size": 0.7}, "rev-vdW-DF2 against r²SCAN+rVV10": {"on_each_member's_sign": {"agree": 2, "disagree": 0}, "on_each_pair's_order": {"agree": 1, "disagree": 0}, "mean_difference": -0.065, "mean_absolute_difference_as_percent_of_the_mean_size": 4.7, "mean_absolute_difference_in_changes_between_members_as_percent_of_their_mean_size": 0.7}, "ωB97M-V against r²SCAN+rVV10": {"on_each_member's_sign": {"agree": 2, "disagree": 0}, "on_each_pair's_order": {"agree": 1, "disagree": 0}, "mean_difference": 0.1, "mean_absolute_difference_as_percent_of_the_mean_size": 7.2, "mean_absolute_difference_in_changes_between_members_as_percent_of_their_mean_size": 6.6}, "RPBE against r²SCAN+rVV10": {"on_each_member's_sign": {"agree": 2, "disagree": 0}, "on_each_pair's_order": {"agree": 1, "disagree": 0}, "mean_difference": 1.0, "mean_absolute_difference_as_percent_of_the_mean_size": 72.8, "mean_absolute_difference_in_changes_between_members_as_percent_of_their_mean_size": 8.6}}}, {"quantity": "the saddle's energy from the gas, in eV", "methods_and_checks": ["Plane-wave PAW DFT on slabs in the DFT code, with no zero-point terms. A learned potential proposed the structures, r²SCAN+rVV10 converged them, and any other method is a single point on those. This sort of step missed our check against measurements. Against 4 measured apparent activation energies, of silanes with silica's OH and of water with Al–CH₃, with zero-point terms added, r²SCAN+rVV10 was off by 0.27 eV on average (31% of their mean size), and too low in 2. On the same structures the error was 0.26 eV (30%) in HSE06-D3(BJ), 0.28 eV (33%) in rev-vdW-DF2, 0.48 eV (56%) in RPBE. Of 5 differences over 0.3 eV between those cases, r²SCAN+rVV10 had the right sign in 3, and was off by 0.45 eV (55%) on average. One reference was measured in supercritical CO₂, and one is our slope through two measured rates. No barrier of a metal precursor, or on a nitride, was checked. As a rough test of energies, one molecule's ligand exchanges in r²SCAN+rVV10 released this share of a whole cycle's measured heat, which includes the film's condensation: 72% for Al₂O₃. RPBE has no dispersion term, so can put a state that dispersion binds, as it does a large adsorbed molecule, far too high. The methods' agreement is therefore also counted without it."], "members": [{"member": "SiH₂(NEt₂)₂", "r²SCAN+rVV10": -0.17, "HSE06-D3(BJ)": -0.31, "rev-vdW-DF2": -0.13, "RPBE": 1.69, "ωB97M-V": -0.09}, {"member": "SiMe₃(NEt₂)", "r²SCAN+rVV10": 1.34, "HSE06-D3(BJ)": 1.26, "rev-vdW-DF2": 1.37, "RPBE": 3.08, "ωB97M-V": 1.31}], "agreement": {"margin": 0.03, "all methods but RPBE": {"on_each_member's_sign": {"agree": 2, "disagree": 0}, "on_each_pair's_order": {"agree": 1, "disagree": 0}}, "all methods": {"on_each_member's_sign": {"agree": 1, "disagree": 1}, "on_each_pair's_order": {"agree": 1, "disagree": 0}}, "HSE06-D3(BJ) against r²SCAN+rVV10": {"on_each_member's_sign": {"agree": 2, "disagree": 0}, "on_each_pair's_order": {"agree": 1, "disagree": 0}, "mean_difference": -0.11, "mean_absolute_difference_as_percent_of_the_mean_size": 14.6, "mean_absolute_difference_in_changes_between_members_as_percent_of_their_mean_size": 4.0}, "rev-vdW-DF2 against r²SCAN+rVV10": {"on_each_member's_sign": {"agree": 2, "disagree": 0}, "on_each_pair's_order": {"agree": 1, "disagree": 0}, "mean_difference": 0.035, "mean_absolute_difference_as_percent_of_the_mean_size": 4.6, "mean_absolute_difference_in_changes_between_members_as_percent_of_their_mean_size": 0.7}, "ωB97M-V against r²SCAN+rVV10": {"on_each_member's_sign": {"agree": 2, "disagree": 0}, "on_each_pair's_order": {"agree": 1, "disagree": 0}, "mean_difference": 0.025, "mean_absolute_difference_as_percent_of_the_mean_size": 7.3, "mean_absolute_difference_in_changes_between_members_as_percent_of_their_mean_size": 7.3}, "RPBE against r²SCAN+rVV10": {"on_each_member's_sign": {"agree": 1, "disagree": 1}, "on_each_pair's_order": {"agree": 1, "disagree": 0}, "mean_difference": 1.8, "mean_absolute_difference_as_percent_of_the_mean_size": 238.4, "mean_absolute_difference_in_changes_between_members_as_percent_of_their_mean_size": 7.9}}}, {"quantity": "the adsorption energy, in eV", "methods_and_checks": ["Plane-wave PAW DFT on slabs in the DFT code, with no zero-point terms. A learned potential proposed the structures, r²SCAN+rVV10 converged them, and any other method is a single point on those. This sort of step missed our check against measurements. Against 4 measured apparent activation energies, of silanes with silica's OH and of water with Al–CH₃, with zero-point terms added, r²SCAN+rVV10 was off by 0.27 eV on average (31% of their mean size), and too low in 2. On the same structures the error was 0.26 eV (30%) in HSE06-D3(BJ), 0.28 eV (33%) in rev-vdW-DF2, 0.48 eV (56%) in RPBE. Of 5 differences over 0.3 eV between those cases, r²SCAN+rVV10 had the right sign in 3, and was off by 0.45 eV (55%) on average. One reference was measured in supercritical CO₂, and one is our slope through two measured rates. No barrier of a metal precursor, or on a nitride, was checked. As a rough test of energies, one molecule's ligand exchanges in r²SCAN+rVV10 released this share of a whole cycle's measured heat, which includes the film's condensation: 72% for Al₂O₃. RPBE has no dispersion term, so can put a state that dispersion binds, as it does a large adsorbed molecule, far too high. The methods' agreement is therefore also counted without it."], "members": [{"member": "SiH₂(NEt₂)₂", "r²SCAN+rVV10": -0.8, "HSE06-D3(BJ)": -0.9, "rev-vdW-DF2": -0.68, "RPBE": 0.39, "ωB97M-V": -0.86}, {"member": "SiMe₃(NEt₂)", "r²SCAN+rVV10": -0.8, "HSE06-D3(BJ)": -0.9, "rev-vdW-DF2": -0.7, "RPBE": 0.54, "ωB97M-V": -0.88}], "agreement": {"margin": 0.03, "all methods but RPBE": {"on_each_member's_sign": {"agree": 2, "disagree": 0}, "on_each_pair's_order": {"agree": 0, "disagree": 0, "too_close_to_tell": 1}}, "all methods": {"on_each_member's_sign": {"agree": 0, "disagree": 2}, "on_each_pair's_order": {"agree": 0, "disagree": 0, "too_close_to_tell": 1}}, "HSE06-D3(BJ) against r²SCAN+rVV10": {"on_each_member's_sign": {"agree": 2, "disagree": 0}, "on_each_pair's_order": {"agree": 0, "disagree": 0, "too_close_to_tell": 1}, "mean_difference": -0.1, "mean_absolute_difference_as_percent_of_the_mean_size": 12.5, "mean_absolute_difference_in_changes_between_members_as_percent_of_their_mean_size": null}, "rev-vdW-DF2 against r²SCAN+rVV10": {"on_each_member's_sign": {"agree": 2, "disagree": 0}, "on_each_pair's_order": {"agree": 0, "disagree": 0, "too_close_to_tell": 1}, "mean_difference": 0.11, "mean_absolute_difference_as_percent_of_the_mean_size": 13.8, "mean_absolute_difference_in_changes_between_members_as_percent_of_their_mean_size": null}, "ωB97M-V against r²SCAN+rVV10": {"on_each_member's_sign": {"agree": 2, "disagree": 0}, "on_each_pair's_order": {"agree": 0, "disagree": 0, "too_close_to_tell": 1}, "mean_difference": -0.07, "mean_absolute_difference_as_percent_of_the_mean_size": 8.7, "mean_absolute_difference_in_changes_between_members_as_percent_of_their_mean_size": null}, "RPBE against r²SCAN+rVV10": {"on_each_member's_sign": {"agree": 0, "disagree": 2}, "on_each_pair's_order": {"agree": 0, "disagree": 0, "too_close_to_tell": 1}, "mean_difference": 1.27, "mean_absolute_difference_as_percent_of_the_mean_size": 158.1, "mean_absolute_difference_in_changes_between_members_as_percent_of_their_mean_size": null}}}, {"quantity": "the reaction energy, in eV", "methods_and_checks": ["Plane-wave PAW DFT on slabs in the DFT code, with no zero-point terms. A learned potential proposed the structures, r²SCAN+rVV10 converged them, and any other method is a single point on those. This sort of step missed our check against measurements. Against 4 measured apparent activation energies, of silanes with silica's OH and of water with Al–CH₃, with zero-point terms added, r²SCAN+rVV10 was off by 0.27 eV on average (31% of their mean size), and too low in 2. On the same structures the error was 0.26 eV (30%) in HSE06-D3(BJ), 0.28 eV (33%) in rev-vdW-DF2, 0.48 eV (56%) in RPBE. Of 5 differences over 0.3 eV between those cases, r²SCAN+rVV10 had the right sign in 3, and was off by 0.45 eV (55%) on average. One reference was measured in supercritical CO₂, and one is our slope through two measured rates. No barrier of a metal precursor, or on a nitride, was checked. As a rough test of energies, one molecule's ligand exchanges in r²SCAN+rVV10 released this share of a whole cycle's measured heat, which includes the film's condensation: 72% for Al₂O₃. RPBE has no dispersion term, so can put a state that dispersion binds, as it does a large adsorbed molecule, far too high. The methods' agreement is therefore also counted without it."], "members": [{"member": "SiH₂(NEt₂)₂", "r²SCAN+rVV10": -1.12, "HSE06-D3(BJ)": -1.21, "rev-vdW-DF2": -1.01, "RPBE": -0.28, "ωB97M-V": -1.15}, {"member": "SiMe₃(NEt₂)", "r²SCAN+rVV10": -0.66, "HSE06-D3(BJ)": -0.75, "rev-vdW-DF2": -0.55, "RPBE": 0.09, "ωB97M-V": -0.7}], "agreement": {"margin": 0.03, "all methods but RPBE": {"on_each_member's_sign": {"agree": 2, "disagree": 0}, "on_each_pair's_order": {"agree": 1, "disagree": 0}}, "all methods": {"on_each_member's_sign": {"agree": 1, "disagree": 1}, "on_each_pair's_order": {"agree": 1, "disagree": 0}}, "HSE06-D3(BJ) against r²SCAN+rVV10": {"on_each_member's_sign": {"agree": 2, "disagree": 0}, "on_each_pair's_order": {"agree": 1, "disagree": 0}, "mean_difference": -0.09, "mean_absolute_difference_as_percent_of_the_mean_size": 10.1, "mean_absolute_difference_in_changes_between_members_as_percent_of_their_mean_size": 0.0}, "rev-vdW-DF2 against r²SCAN+rVV10": {"on_each_member's_sign": {"agree": 2, "disagree": 0}, "on_each_pair's_order": {"agree": 1, "disagree": 0}, "mean_difference": 0.11, "mean_absolute_difference_as_percent_of_the_mean_size": 12.4, "mean_absolute_difference_in_changes_between_members_as_percent_of_their_mean_size": 0.0}, "ωB97M-V against r²SCAN+rVV10": {"on_each_member's_sign": {"agree": 2, "disagree": 0}, "on_each_pair's_order": {"agree": 1, "disagree": 0}, "mean_difference": -0.035, "mean_absolute_difference_as_percent_of_the_mean_size": 3.9, "mean_absolute_difference_in_changes_between_members_as_percent_of_their_mean_size": 2.2}, "RPBE against r²SCAN+rVV10": {"on_each_member's_sign": {"agree": 1, "disagree": 1}, "on_each_pair's_order": {"agree": 1, "disagree": 0}, "mean_difference": 0.795, "mean_absolute_difference_as_percent_of_the_mean_size": 89.3, "mean_absolute_difference_in_changes_between_members_as_percent_of_their_mean_size": 19.6}}}]}